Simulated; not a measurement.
{"formula": "Ba3CaSi2", "space_group": "Ibam", "property": "point defect", "of": {"defect": "La on Ba's site", "site": ["Ba", "4a", 0, 0, 0.25]}, "method": {"name": "r²SCAN supercell at one k-point, searched from several starting structures in PBEsol, corrected for its size, and set against HSE06's band edges", "program": "VASP 6.6.1, with our DFT code for the band edges and the permittivity, and pydefect 0.10.1 for the correction"}, "notes": ["Only the nearest neighbours are listed, so longer bonds may be left out."], "caution": "Some of these results are doubtful; see the notes after them.", "values": {"host_band_gap_eV": 0.34, "stable_charges": [1, 0], "further_charges_may_be_stable": true, "transition_levels": [{"charges": "+1/0", "above_valence_band_eV": 0.34, "below_conduction_band_eV": 0.0, "kind": "shallow donor"}], "formation_energy_with_fermi_level_at_valence_band_top_eV": {"+1": -0.29, "0": 0.05}, "formation_energy_with_fermi_level_in_mid_gap_eV": -0.12, "growth_for_these_energies": {"favours_the_defect": "most", "chemical_potentials_from_elements_at_0_K_eV": {"La": -0.4, "Ba": 0.0}, "in_equilibrium_with": ["the phases into which the crystal would decompose, in its place", "elemental Ba", "solid Ba₂Si from the Materials Project", "solid BaCaSi from the Materials Project", "solid CaLa₂Si₂ (structure by analogy)"]}}, "structure": {"cell": {"a": 7.693, "b": 16.066, "c": 7.276}, "sites": [["Ba", "4a", 0, 0, 0.25], ["Ba", "8j", 0.204, 0.313, 0], ["Ca", "4b", 0.5, 0, 0.25], ["Si", "8j", 0.2225, 0.6131, 0]], "relaxed_in": "r²SCAN", "starting_structure": "a calculated one from the Alexandria database"}, "ground_state": {"method": "r²SCAN", "program": "our DFT code", "energy_above_hull_meV_per_atom": 44, "magnetic_order": "none"}, "notes_on_the_results": {"notes": ["Charges from +1 to −1 were calculated, in a supercell of 48 atoms whose images lie 10.6 Å apart. There, at one mean-value k-point, away from Γ, VASP relaxed ten defect structures with PBEsol, and then, with r²SCAN, the best at each charge that the defect held. A relaxation stops, often at its first step in the second functional, once it is predicted to gain under 4 meV more in the first or 8 meV in the second, and that gain is counted. One that runs out of steps may have up to 50 meV left. The size correction (after Kumagai and Oba) uses a static permittivity of 21 to 63 by axis, from our DFT code's perturbation theory with r²SCAN. That functional gives this crystal a direct gap of only 0.15 eV, so the permittivity is a rough one, from a coarse k-mesh that avoids the points of high symmetry. Of two sites it is on the one that is lowest at a charge of +1, by 0.58 eV in PBEsol. Its other charges were started only there, and on another site its levels may differ.", "Aligned by the mean electrostatic potential, HSE06's valence-band top lies 0.18 eV below r²SCAN's, and its conduction-band bottom 0.03 eV above r²SCAN's, whose gap is 0.13 eV with the supercell's settings. Unless it is said below, a deep level stays put while those edges move, so its depth changes by that edge's shift.", "The level (+1/0) is shallow: no deeper state of its electron was found by a search that began in PBEsol, and a hydrogen-like model with a calculated band mass of 0.19 free-electron masses binds it by under 0.01 eV.", "At a charge of +1, it has 4 Si at 3.12 Å, 2 Ba at 3.70 Å and 2 Ca at 3.84 Å, where Ba had 4 Si at 3.34 Å, 2 Ba at 3.64 Å and 2 Ca at 3.85 Å.", "These energies put the crystal 44 meV per atom above its competing phases of other formulas, so it is taken as level with them, which narrows the chemical potentials' range or fixes them.", "Where La has a partly filled d or f shell, its levels are less sure, since r²SCAN misplaces such a shell. At a charge of −1 the extra electrons spread widely from each of the search's usual starting structures that settled in PBEsol, whose conduction band lies too low. So three distorted starting structures were relaxed again at a k-point where that band lies 0.16 eV higher. None gave a settled structure with those electrons localised in the gap. A DX centre isn't ruled out.", "With the Fermi level at the valence-band top, the formation energy is 1.20 eV at a charge of −1. By these runs that charge is never stable, and in a larger cell the defect may not keep it.", "With the Fermi level less than 0.29 eV above the valence-band top its energy is below zero, so it would form until it had pushed the Fermi level back.", "The remaining notes are on the crystal's structure and ground state.", "In r²SCAN, a gap as narrow as this crystal's is often half the real one, or less."], "on_the_method": {"known_error": "Twenty donors' levels were 0.15 eV from measured ones on average, but the seven deeper than 0.1 eV were 0.4 off and the worst 1.4; formation energies were 0.5 eV off for Schottky and Frenkel pairs, nearly all in halides, and a like calculation of neutral oxygen vacancies was 0.8 eV off."}}, "run_times": {"this_property": ["Our DFT code, r²SCAN single point, 2 runs (12 atoms): 5 s (24 k-points) and 9 s (96 k-points) on 4 vCPUs (AMD EPYC).", "Our DFT code, HSE06 single point with band energies, 3 runs (12 atoms, 32 k-points): from 2.4 min to 3.3 min (both of those: bands at 4 k-points) on 16 vCPUs, summing to 8.3 min.", "Our DFT code, r²SCAN single point with band energies (12 atoms, 48 k-points, bands at 4 k-points): 17 s on 4 vCPUs (Intel Xeon).", "Our DFT code, r²SCAN DFPT permittivity and Born charges with their ground state (12 atoms, 16 k-points): 2.3 min on 16 vCPUs (AMD EPYC).", "Our DFT code, r²SCAN DFPT Γ-point phonons with their ground state (12 atoms, 16 k-points): 9.3 min on 16 vCPUs (Intel Xeon).", "pydefect, finite-size charge corrections, 15 runs: 2 to 6 s each on 4 vCPUs (AMD EPYC), summing to 45 s.", "Its runs, timed or not, include those on the perfect crystal, and any on an element, but not those behind its hull of competing phases."]}}